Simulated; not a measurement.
{"material": "amorphous SiO₂/largely crystalline HfO₂ with an oxide layer of 75% Mo and 25% Gd", "family": "dipole layers between amorphous silica and largely crystalline hafnia", "design": {"dopant": "Mo", "codopant": "Gd", "share": 25}, "added_cations_1e14_per_cm2": {"Gd": 1.81, "Mo": 5.44}, "method": "Learned potentials made this structure. NEP89 quenched the two films, and PET-MAD relaxed them, and then, with every mass set to 25 u, melted the middle of the stack at 5000 K, held it at 3200 K for 4.5 ps, cooled it to 1400 K in 9 ps and then to 100 K, and relaxed it. r²SCAN in VASP at 420 eV (PAW, Γ point, dipole correction) then relaxed it for up to 12 steps, towards 0.12 eV/Å. Atoms tagged 0 stayed where the potentials put them, and those tagged 2 moved as one body. A threshold shift is the vacuum step of a blank, which is the same stack with a layer of HfO₂, less this stack's. The learned potential is poor for open 4f shells, so it melted Y in place of Gd, and only the DFT relaxation tells the two apart. There Gd is trivalent, with its 4f electrons held in the core, so their levels are left out of the gap. Our DFT code has no PAW file of Eu, Gd or Yb with 4f in the core, so VASP calculated these cells. The undoped ones are our DFT code's.", "check_against_measurements": "This method missed its check: for six elements, differences between mean shifts were 0.32 V off, where 0.25 was allowed and predicting no change gives 0.44. That supports a large change's direction, and not its size. The other quantities are unchecked. Measured with Gd alone, in other stacks: about −0.35 V from a cap of unknown dose, though +0.11 V without the gate's silicon overlayer (Caraveo-Frescas et al., Applied Physics Letters, 2012). No measured shift was compared for Mo.", "limits": "There is no silicon channel, gate metal or fixed charge, and the layer was put at the interface by hand. The potentials have no explicit long-range electrostatics. PET-MAD's energies favour large dipoles more than r²SCAN's do, so it probably exaggerates differences between layers. The slab's free faces can set its gap. The melt's height is fixed by an assumed volume for each oxide, which the added thickness mostly repeats.", "note": "This is one small glass. Its step scatters from glass to glass by 0.6 to 1.2 V, depending on the layer, so only the mean of many is a prediction. A state's shares are of its weight inside VASP's PAW spheres, and another division would give other shares.", "zero_of_the_shifts": "The blank only adds HfO₂ to HfO₂, which should shift nothing, yet its vacuum step lies 0.26 ± 0.05 V from that of the stack with no layer, for an unknown cause. So the zero of these shifts is unsure by about that much, and those from the blank were mostly more negative than the measured ones.", "threshold_shift_of_all_cells_V": {"mean": -0.372, "standard_error": 0.076, "cells": 127, "mean_from_the_stack_with_no_layer": -0.111}, "r2SCAN": {"vacuum_step_hafnia_less_silica_eV": -0.457, "slab_gap_eV": 1.429, "highest_filled_state_shares": {"O": 0.91, "Si": 0.0, "Hf": 0.07, "Mo": 0.01, "Gd": 0.01}, "lowest_empty_state_shares": {"O": 0.22, "Si": 0.01, "Hf": 0.0, "Mo": 0.77, "Gd": 0.0}, "threshold_shift_V": -1.372, "largest_force_left_eV_per_angstrom": 0.112, "dopants": {"Gd": {"effective_coordination_number": 5.5, "oxygen_bond_angstrom": 2.339, "share_of_its_oxygens_on_Si": 0.09, "share_of_its_oxygens_on_Hf": 0.36}, "Mo": {"effective_coordination_number": 4.01, "oxygen_bond_angstrom": 1.79, "share_of_its_oxygens_on_Si": 0.32, "share_of_its_oxygens_on_Hf": 0.16}}, "Si_O_Si_bridges": 43, "oxygens_on_one_Si": 10, "O_O_bonds": 0}, "structure_from_the_learned_potentials": {"cell_angstrom": [10.5, 10.5, 30.0], "elements": "O O Si O O Si O O O O Si Si O Si O O Si Si Si O Si O O O Si Si O O O O Si Si O O O O Si O O O O O Si O Si Si O Si O O O O Si O O O O O O O O Si O Si Si Si O O Si O O O O O Hf O O O O O O Hf Hf Hf Hf O Hf Hf O O O O O O O Hf O Hf O O O O O O Hf O Hf Hf O O Hf O Hf O O O O O Hf Hf Hf O O Hf O O O Hf O O O Hf Hf O O Hf O O O O Hf Hf O O Mo O O Mo O O O Gd O O O O O O O Mo O O O O O Mo O O O O Gd Mo Mo", "tags": "10011100110111100111001010010100011010000001010000110001011001111111010121122121211112211111222221211221122211222122111111112222111221221211222211111111111111111111111111111", "positions_angstrom": [[7.27, 10.285, 12.302], [4.109, 6.675, 7.182], [1.584, 4.051, 7.706], [8.102, 2.643, 11.714], [8.517, 5.24, 11.395], [2.342, 5.414, 10.331], [2.352, 7.379, 5.429], [8.678, 5.124, 7.323], [4.552, 2.902, 9.154], [8.64, 3.58, 9.382], [1.629, 8.667, 6.15], [8.051, 6.459, 12.328], [8.017, 7.856, 11.553], [1.898, 8.35, 9.368], [5.571, 8.758, 11.116], [1.655, 8.47, 7.776], [7.398, 9.168, 8.239], [5.962, 4.914, 13.762], [7.122, 9.149, 11.168], [1.733, 2.126, 11.493], [3.836, 0.393, 6.008], [2.869, 3.189, 7.238], [5.397, 2.404, 17.375], [0.127, 3.354, 7.542], [2.859, 4.681, 13.311], [7.943, 5.652, 5.959], [7.91, 9.407, 5.139], [2.145, 5.159, 11.931], [6.96, 10.434, 7.319], [1.689, 6.846, 9.933], [5.672, 6.67, 7.602], [6.789, 10.482, 5.698], [5.194, 10.15, 5.458], [10.014, 1.248, 9.297], [3.349, 8.822, 9.852], [5.534, 3.272, 6.364], [8.334, 2.818, 13.294], [0.074, 8.82, 5.662], [6.182, 8.06, 8.298], [6.534, 6.389, 6.271], [7.602, 4.289, 5.086], [2.514, 9.981, 5.756], [3.943, 3.288, 6.008], [4.547, 0.554, 10.274], [9.007, 8.393, 5.865], [4.193, 9.616, 11.003], [3.984, 0.674, 7.613], [2.973, 6.073, 6.176], [8.116, 2.613, 6.989], [3.692, 1.853, 5.254], [8.274, 1.444, 14.09], [1.688, 4.325, 9.326], [9.042, 3.619, 7.837], [3.614, 4.779, 5.354], [7.008, 1.477, 5.053], [4.489, 4.535, 13.18], [8.846, 6.849, 5.312], [3.944, 5.318, 10.144], [6.354, 0.009, 14.886], [8.65, 8.45, 7.463], [5.913, 5.393, 8.57], [3.866, 1.404, 9.064], [8.757, 9.424, 14.222], [7.564, 0.018, 13.864], [5.127, 4.376, 9.584], [7.872, 3.898, 10.732], [9.618, 7.611, 16.163], [6.272, 4.082, 10.684], [7.038, 2.917, 5.823], [7.693, 9.658, 9.741], [1.665, 5.462, 6.928], [2.231, 1.263, 9.285], [0.443, 5.992, 24.94], [1.532, 5.962, 20.913], [2.305, 4.03, 20.794], [8.083, 7.733, 22.931], [5.362, 0.738, 23.126], [9.944, 3.174, 13.403], [8.127, 2.481, 24.886], [3.557, 6.097, 17.111], [0.437, 2.492, 24.945], [0.079, 9.379, 19.701], [0.188, 5.954, 19.342], [8.005, 4.399, 20.687], [2.683, 7.763, 20.799], [0.436, 9.494, 24.947], [6.835, 4.232, 24.513], [8.089, 7.695, 20.843], [9.319, 7.726, 19.291], [3.563, 0.697, 16.085], [6.178, 1.137, 20.015], [3.977, 9.614, 21.253], [8.083, 4.23, 22.928], [8.127, 9.478, 24.892], [5.362, 4.237, 23.123], [1.585, 7.743, 24.518], [0.112, 0.74, 23.129], [2.481, 0.765, 20.848], [2.833, 7.749, 22.931], [1.328, 2.317, 21.176], [1.033, 8.344, 14.255], [8.083, 0.729, 22.933], [5.362, 7.741, 23.125], [1.433, 9.477, 21.202], [5.199, 9.697, 19.501], [0.11, 7.742, 23.131], [4.247, 2.488, 23.412], [6.833, 7.733, 24.516], [2.404, 5.578, 14.589], [4.055, 6.092, 21.305], [1.583, 0.742, 24.521], [8.132, 5.977, 24.886], [9.498, 2.487, 23.415], [3.902, 2.418, 21.171], [5.686, 2.486, 24.94], [2.878, 9.494, 24.891], [8.714, 2.511, 21.064], [9.212, 0.441, 19.281], [5.084, 5.863, 19.614], [6.567, 0.999, 16.709], [4.935, 2.588, 19.258], [6.061, 6.733, 17.794], [0.938, 5.986, 17.42], [7.956, 0.62, 20.778], [2.834, 4.24, 22.927], [2.884, 5.992, 24.881], [2.881, 2.496, 24.889], [9.5, 5.986, 23.414], [9.265, 9.453, 21.339], [10.351, 0.794, 11.958], [1.792, 9.464, 16.75], [9.496, 9.489, 23.418], [6.832, 0.732, 24.518], [6.816, 9.235, 20.584], [5.69, 5.986, 24.937], [4.25, 5.989, 23.409], [6.262, 4.015, 19.747], [0.112, 4.237, 23.129], [9.03, 4.582, 19.034], [1.349, 7.832, 19.272], [1.588, 4.24, 24.516], [4.246, 9.49, 23.416], [5.685, 9.486, 24.944], [2.833, 0.746, 22.934], [9.845, 8.007, 14.557], [9.306, 5.965, 21.282], [4.549, 8.138, 15.486], [0.911, 2.034, 13.116], [2.22, 3.222, 13.707], [5.694, 5.385, 15.294], [6.765, 6.234, 20.662], [3.027, 9.587, 14.555], [0.162, 3.963, 15.867], [1.292, 0.434, 19.098], [3.76, 4.315, 19.331], [8.256, 1.784, 17.138], [6.088, 9.936, 17.776], [2.646, 3.641, 16.857], [7.145, 3.795, 13.84], [4.98, 6.682, 16.396], [1.341, 0.713, 14.142], [3.486, 9.74, 12.439], [3.696, 0.732, 18.958], [4.263, 7.827, 19.392], [0.846, 9.406, 10.088], [0.738, 0.756, 10.318], [0.975, 1.598, 16.865], [9.176, 6.608, 13.522], [0.969, 4.046, 19.283], [6.585, 6.176, 12.96], [9.903, 2.445, 18.373], [2.269, 0.53, 17.327], [1.601, 4.821, 16.224]]}, "structure_after_r2SCAN": {"cell_angstrom": [10.5, 10.5, 30.0], "elements": "O O Si O O Si O O O O Si Si O Si O O Si Si Si O Si O O O Si Si O O O O Si Si O O O O Si O O O O O Si O Si Si O Si O O O O Si O O O O O O O O Si O Si Si Si O O Si O O O O O Hf O O O O O O Hf Hf Hf Hf O Hf Hf O O O O O O O Hf O Hf O O O O O O Hf O Hf Hf O O Hf O Hf O O O O O Hf Hf Hf O O Hf O O O Hf O O O Hf Hf O O Hf O O O O Hf Hf O O Mo O O Mo O O O Gd O O O O O O O Mo O O O O O Mo O O O O Gd Mo Mo", "tags": "10011100110111100111001010010100011010000001010000110001011001111111010121122121211112211111222221211221122211222122111111112222111221221211222211111111111111111111111111111", "positions_angstrom": [[7.356, 10.176, 12.349], [4.109, 6.675, 7.182], [1.584, 4.051, 7.706], [8.131, 2.566, 11.696], [8.557, 5.169, 11.426], [2.365, 5.395, 10.344], [2.352, 7.379, 5.429], [8.678, 5.124, 7.323], [4.576, 2.89, 9.142], [8.651, 3.575, 9.377], [1.629, 8.667, 6.15], [8.119, 6.418, 12.336], [8.056, 7.778, 11.495], [1.933, 8.342, 9.369], [5.614, 8.735, 11.113], [1.655, 8.47, 7.776], [7.398, 9.168, 8.239], [6.014, 4.889, 13.785], [7.172, 9.096, 11.172], [1.758, 2.096, 11.494], [3.836, 0.393, 6.008], [2.869, 3.189, 7.238], [5.315, 2.196, 17.495], [0.127, 3.354, 7.542], [2.896, 4.664, 13.329], [7.943, 5.652, 5.959], [7.91, 9.407, 5.139], [2.181, 5.149, 11.945], [6.96, 10.434, 7.319], [1.74, 6.836, 9.933], [5.672, 6.67, 7.602], [6.789, 10.482, 5.698], [5.194, 10.15, 5.458], [10.041, 1.273, 9.379], [3.397, 8.813, 9.818], [5.534, 3.272, 6.364], [8.356, 2.738, 13.286], [0.074, 8.82, 5.662], [6.182, 8.06, 8.298], [6.534, 6.389, 6.271], [7.602, 4.289, 5.086], [2.514, 9.981, 5.756], [3.943, 3.288, 6.008], [4.608, 0.533, 10.25], [9.007, 8.393, 5.865], [4.241, 9.597, 10.982], [3.984, 0.674, 7.613], [2.973, 6.073, 6.176], [8.116, 2.613, 6.989], [3.692, 1.853, 5.254], [8.259, 1.38, 14.1], [1.699, 4.322, 9.324], [9.042, 3.619, 7.837], [3.614, 4.779, 5.354], [7.008, 1.477, 5.053], [4.531, 4.562, 13.191], [8.846, 6.849, 5.312], [3.965, 5.283, 10.15], [6.293, -0.073, 14.87], [8.65, 8.45, 7.463], [5.913, 5.393, 8.57], [3.888, 1.392, 9.074], [8.739, 9.354, 14.382], [7.573, -0.062, 13.922], [5.156, 4.357, 9.592], [7.899, 3.844, 10.746], [9.948, 7.538, 16.123], [6.303, 4.053, 10.682], [7.038, 2.917, 5.823], [7.715, 9.641, 9.741], [1.665, 5.462, 6.928], [2.258, 1.248, 9.297], [0.264, 5.708, 24.976], [1.403, 5.685, 20.957], [2.167, 3.75, 20.837], [7.905, 7.449, 22.968], [5.184, 0.454, 23.163], [9.965, 3.094, 13.382], [7.949, 2.197, 24.922], [3.547, 5.822, 17.128], [0.259, 2.208, 24.982], [-0.061, 9.078, 19.76], [0.067, 5.678, 19.4], [7.868, 4.134, 20.739], [2.544, 7.486, 20.841], [0.257, 9.21, 24.983], [6.657, 3.948, 24.549], [7.952, 7.41, 20.894], [9.192, 7.44, 19.349], [3.564, 0.562, 16.186], [6.034, 0.845, 20.101], [3.831, 9.337, 21.286], [7.905, 3.946, 22.964], [7.949, 9.194, 24.928], [5.184, 3.953, 23.159], [1.407, 7.459, 24.554], [-0.066, 0.456, 23.166], [2.338, 0.465, 20.894], [2.655, 7.465, 22.967], [1.173, 2.01, 21.126], [1.094, 8.405, 14.057], [7.905, 0.445, 22.97], [5.184, 7.456, 23.161], [1.279, 9.192, 21.259], [5.068, 9.424, 19.552], [-0.068, 7.458, 23.167], [4.069, 2.204, 23.448], [6.655, 7.449, 24.552], [2.411, 5.509, 14.621], [3.912, 5.82, 21.35], [1.405, 0.458, 24.557], [7.954, 5.693, 24.922], [9.32, 2.203, 23.451], [3.738, 2.132, 21.235], [5.508, 2.202, 24.976], [2.7, 9.21, 24.927], [8.559, 2.227, 21.071], [9.094, 0.139, 19.363], [4.955, 5.584, 19.693], [6.41, 0.769, 16.782], [4.815, 2.323, 19.362], [6.012, 6.508, 17.931], [0.863, 5.712, 17.501], [7.813, 0.32, 20.836], [2.656, 3.956, 22.963], [2.705, 5.708, 24.918], [2.702, 2.211, 24.925], [9.322, 5.702, 23.45], [9.11, 9.156, 21.39], [10.434, 0.718, 12.031], [1.795, 9.28, 16.657], [9.318, 9.205, 23.454], [6.654, 0.448, 24.554], [6.697, 8.943, 20.57], [5.512, 5.702, 24.973], [4.072, 5.705, 23.445], [6.126, 3.746, 19.838], [-0.066, 3.953, 23.165], [8.898, 4.317, 19.095], [1.226, 7.554, 19.322], [1.41, 3.956, 24.552], [4.068, 9.206, 23.452], [5.507, 9.201, 24.98], [2.655, 0.462, 22.97], [9.961, 8.0, 14.518], [9.162, 5.689, 21.33], [4.545, 7.986, 15.62], [0.965, 1.988, 13.158], [2.306, 3.17, 13.674], [5.785, 5.318, 15.333], [6.629, 5.957, 20.722], [3.143, 9.513, 14.591], [0.186, 3.814, 15.743], [1.204, 0.055, 19.095], [3.632, 4.034, 19.407], [8.118, 1.485, 17.214], [5.914, 9.681, 17.811], [2.59, 3.423, 16.851], [7.174, 3.745, 13.792], [4.976, 6.508, 16.501], [1.423, 0.698, 14.202], [3.533, 9.737, 12.412], [3.574, 0.484, 19.02], [4.132, 7.549, 19.448], [0.889, 9.39, 10.096], [0.782, 0.737, 10.365], [0.908, 1.398, 16.945], [9.264, 6.603, 13.499], [0.847, 3.796, 19.333], [6.664, 6.157, 13.006], [9.781, 2.155, 18.518], [2.204, 0.318, 17.375], [1.59, 4.655, 16.244]]}, "run_times": ["melt and quench of 2 cells with the learned potential PET-MAD, 64 runs (173 atoms): 2,677 to 6,083 s each on 4 vCPUs (AMD EPYC, Intel Xeon).", "r²SCAN relaxation in VASP, 128 runs (173 atoms): 1,698 to 10,120 s each on 16 vCPUs (AMD EPYC, Intel Xeon).", "HSE06 single point in VASP, 4 runs (173 atoms): 1,449 to 2,208 s each on 16 vCPUs (AMD EPYC, Intel Xeon)."]}